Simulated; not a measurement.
{"formula": "Rb3Bi2Br9", "space_group": "P2_1/c", "property": "electric field gradients and quadrupole couplings", "method": {"name": "r²SCAN+rVV10", "program": "dft", "known_error": "In our tests on 74 crystals, 83 quadrupole couplings of various elements lay typically 10% from the measured ones, and within 25% four times in five, though small ones can be far off."}, "notes": ["The gradients are for atoms at rest. Vzz is the tensor's principal value of largest size. A coupling is the size of eQVzz/h, for the isotope's tabulated quadrupole moment Q (Stone, IAEA, INDC(NDS)-0833, 2021, and for Bi arXiv:2503.19488). A site's number counts its element's sites in the structure's order. The gradients are calculated with harder PAW data than usual, which can change the gradients at elements other than Bi by about a tenth.", "Spin–orbit coupling is left out, which can move the gradients at and beside Bi. In our tests it moved some heavy elements' by next to nothing, and Bi's in Bi₂Se₃ by over half.", "The remaining notes are on the crystal's structure and ground state.", "Without spin–orbit coupling, the gap in r²SCAN+rVV10 of a compound of Pb, Bi or Po can be far wider than the real one, as it is in PbTe and Bi₂Te₃.", "With spin–orbit coupling a gap in r²SCAN+rVV10 is usually too narrow, so it needn't be nearer the real one than the gap without."], "caution": "Some of these results are doubtful; see the notes after them.", "values": {"sites": {"Rb1": {"Vzz_1e21_V_per_m2": 0.95, "asymmetry": 0.4, "isotope": "87Rb", "quadrupole_coupling_size_MHz": 3.06, "highest_NQR_line_MHz": 1.57}, "Rb2": {"Vzz_1e21_V_per_m2": 1.48, "asymmetry": 0.73, "isotope": "87Rb", "quadrupole_coupling_size_MHz": 4.77, "highest_NQR_line_MHz": 2.59}, "Rb3": {"Vzz_1e21_V_per_m2": 1.52, "asymmetry": 0.87, "isotope": "87Rb", "quadrupole_coupling_size_MHz": 4.91, "highest_NQR_line_MHz": 2.74}, "Bi1": {"Vzz_1e21_V_per_m2": -4.7, "asymmetry": 0.47, "Vzz_axis": "at 68° to its shortest bond (to Br)", "isotope": "209Bi", "quadrupole_coupling_size_MHz": 48.0, "highest_NQR_line_MHz": 7.86}, "Bi2": {"Vzz_1e21_V_per_m2": -4.4, "asymmetry": 0.68, "Vzz_axis": "at 35° to its shortest bond (to Br)", "isotope": "209Bi", "quadrupole_coupling_size_MHz": 44.9, "highest_NQR_line_MHz": 7.18}, "Br1": {"Vzz_1e21_V_per_m2": 28.0, "asymmetry": 0.05, "isotope": "79Br", "quadrupole_coupling_size_MHz": 209, "highest_NQR_line_MHz": 105}, "Br2": {"Vzz_1e21_V_per_m2": 29.9, "asymmetry": 0.15, "isotope": "79Br", "quadrupole_coupling_size_MHz": 224, "highest_NQR_line_MHz": 112}, "Br3": {"Vzz_1e21_V_per_m2": 27.6, "asymmetry": 0.12, "isotope": "79Br", "quadrupole_coupling_size_MHz": 206, "highest_NQR_line_MHz": 103}, "Br4": {"Vzz_1e21_V_per_m2": 21.0, "asymmetry": 0.26, "isotope": "79Br", "quadrupole_coupling_size_MHz": 157, "highest_NQR_line_MHz": 79.3}, "Br5": {"Vzz_1e21_V_per_m2": 21.5, "asymmetry": 0.12, "isotope": "79Br", "quadrupole_coupling_size_MHz": 161, "highest_NQR_line_MHz": 80.6}, "Br6": {"Vzz_1e21_V_per_m2": 19.9, "asymmetry": 0.13, "isotope": "79Br", "quadrupole_coupling_size_MHz": 148, "highest_NQR_line_MHz": 74.4}, "Br7": {"Vzz_1e21_V_per_m2": 28.0, "asymmetry": 0.09, "isotope": "79Br", "quadrupole_coupling_size_MHz": 209, "highest_NQR_line_MHz": 105}, "Br8": {"Vzz_1e21_V_per_m2": 27.5, "asymmetry": 0.1, "isotope": "79Br", "quadrupole_coupling_size_MHz": 205, "highest_NQR_line_MHz": 103}, "Br9": {"Vzz_1e21_V_per_m2": 28.3, "asymmetry": 0.08, "isotope": "79Br", "quadrupole_coupling_size_MHz": 211, "highest_NQR_line_MHz": 106}}}, "structure": {"cell": {"a": 18.994, "b": 8.114, "c": 13.263, "beta": 91.36}, "sites": [["Rb", "4e", 0.0642, 0.0903, 0.31], ["Rb", "4e", 0.2607, 0.564, 0.4886], ["Rb", "4e", 0.4204, 0.078, 0.6537], ["Bi", "4e", 0.1583, 0.5142, 0.1565], ["Bi", "4e", 0.34, 0.0036, 0.323], ["Br", "4e", 0.0512, 0.1829, 0.5821], ["Br", "4e", 0.0928, 0.6915, 0.6172], ["Br", "4e", 0.1052, -0.0016, 0.8474], ["Br", "4e", 0.2112, 0.5281, 0.9465], ["Br", "4e", 0.2475, 0.2065, 0.185], ["Br", "4e", 0.2898, 0.6903, 0.2237], ["Br", "4e", 0.3899, 0.2146, 0.9149], ["Br", "4e", 0.4166, 0.6958, 0.9535], ["Br", "4e", 0.4415, 0.0031, 0.1794]], "relaxed_in": "r²SCAN+rVV10", "starting_structure": "a calculated one from the Materials Project"}, "ground_state": {"method": "r²SCAN+rVV10", "program": "dft", "energy_above_hull_meV_per_atom": 0, "magnetic_order": "none"}, "notes_on_the_results": {"notes": ["By Löwdin's projections, Bi1's p orbital along the axis of Vzz holds 0.70 electrons, and the two across it 0.67 each on average; Bi2's p orbital along the axis of Vzz holds 0.69 electrons, and the two across it 0.68 each on average. These counts move charge from anions to cations, so they compare only between sites with like neighbours, and to about 0.03 electron. In our tests an imbalance of under 0.2 electron followed the gradient poorly.", "Where the asymmetry is near 1, Vzz's sign and axis say little.", "The remaining notes are on the crystal's structure and ground state.", "Learned potentials relaxed some other structures of this formula and put them higher, and DFT didn't calculate them, so one may still be lower.", "The ground state's band edges weren't searched for again with spin–orbit coupling, so its gap with that may be too wide."]}, "run_times": {"this_property": ["r²SCAN+rVV10 single point with electric field gradients (56 atoms, 24 k-points, 800 eV cutoff): 13 min on 16 vCPUs (AMD EPYC).", "r²SCAN+rVV10 single point (56 atoms, 24 k-points): 84 s on 16 vCPUs (AMD EPYC).", "Together these used 3.8 vCPU-hours."]}}